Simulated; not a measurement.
{"formula": "Ba6UO8", "space_group": "Fm-3m", "property": "electric field gradients and quadrupole couplings", "method": {"name": "r²SCAN+U (U = 1 eV on uranium)", "program": "dft", "known_error": "In our tests on 74 crystals, none a known magnet or with a U, 83 quadrupole couplings lay typically 10% from the measured ones, but small ones can be far off, and in four salts with nearly degenerate d orbitals Fe's Mössbauer splittings were mostly 1.6 to 3 times too large."}, "notes": ["The gradients are for atoms at rest. Vzz is the tensor's principal value of largest size. A coupling is the size of eQVzz/h, for the isotope's tabulated quadrupole moment Q (Stone, IAEA, INDC(NDS)-0833, 2021). A site's number counts its element's sites in the structure's order.", "Spin–orbit coupling is left out, which can move the gradients at and beside U. In our tests it moved some heavy elements' by next to nothing, and Bi's in Bi₂Se₃ by over half.", "The gradients are those of the magnetic state, whose order, uneven filling of the orbitals or slight distortion can give a site a gradient or an asymmetry that the structure's symmetry forbids. Where it makes a site's atoms differ, the largest is given. An NQR line leaves out the hyperfine field of that order, which would split it.", "The remaining notes are on the crystal's structure and ground state.", "The ground state's moments on uranium are the spins alone, without the orbital moments that spin–orbit coupling brings. The real moments on uranium, and their order, may be quite different, or they may vanish.", "r²SCAN+U can choose the wrong magnetic order, or give one to a crystal that really has none."], "caution": "Some of these results are doubtful; see the notes after them.", "values": {"sites": {"Ba": {"Vzz_1e21_V_per_m2": 14.2, "asymmetry": 0.55, "isotope": "137Ba", "quadrupole_coupling_size_MHz": 81.0, "highest_NQR_line_MHz": 42.5}, "U": {"Vzz_1e21_V_per_m2": 0.0}, "O1": {"Vzz_1e21_V_per_m2": 0.0}, "O2": {"Vzz_1e21_V_per_m2": -0.34, "asymmetry": 0.0, "Vzz_axis": "along ⟨100⟩ (towards a neighbouring U)", "isotope": "17O", "quadrupole_coupling_size_MHz": 0.213, "highest_NQR_line_MHz": 0.064}}}, "structure": {"cell": {"a": 10.952}, "sites": [["Ba", "24d", 0, 0.25, 0.25], ["U", "4a", 0, 0, 0], ["O", "8c", 0.25, 0.25, 0.25], ["O", "24e", 0.1986, 0, 0]], "relaxed_in": "r²SCAN+U (U = 1 eV on uranium)", "starting_structure": "a guess, made by putting other elements into another crystal's structure, and relaxing or resizing it with learned potentials"}, "ground_state": {"method": "r²SCAN+U", "program": "dft", "energy_above_hull_meV_per_atom": 17, "magnetic_order": "ferromagnetic"}, "notes_on_the_results": {"notes": ["By Löwdin's projections, O2's p orbital along the axis of Vzz holds 1.61 electrons, and the two across it 1.64 each on average. These counts move charge from anions to cations, so they compare only between sites with like neighbours, and to about 0.03 electron. In our tests an imbalance of under 0.2 electron followed the gradient poorly.", "At Ba, a coarser mesh of k-points may change the gradient by up to a quarter, or by 0.04 × 10²¹ V/m² where it is small.", "The remaining notes are on the crystal's structure and ground state.", "The electrons with a U may settle in several states, and this is the lowest that a search found in this cell.", "The crystal comes out as a metal with its U, which suits insulators: a U favours moments, and an order of charges or orbitals that would open a gap can be missed."]}, "run_times": {"this_property": ["r²SCAN+U single point with electric field gradients, 2 runs (15 atoms, spin-polarised): 19 s (7×7×7 k-mesh) and 38 s (9×9×9 k-mesh) on 16 vCPUs (Intel Xeon).", "r²SCAN+U single point (15 atoms, 432 k-points, spin-polarised): 24 s on 16 vCPUs (Intel Xeon).", "Together these used 22 vCPU-minutes."]}}